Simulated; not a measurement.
{"film": "amorphous Al₃O₃N", "gas": "Ar", "method": "Plane-wave PAW DFT in VASP 6.6.1, at Γ, in fixed periodic cells with one neutral molecule or atom of the gas. The learned potential PET-MAD-S 1.6, with D3, proposed the sites and paths, and chose the optimiser's steps. Any structure here was then relaxed on r²SCAN+rVV10's own forces, with a cutoff of 400 eV and VASP's standard PAW datasets for most non-metals. Those settings also gave the vibrations, and leave multiple bonds such as N₂'s about 1% too long. Energies are single points at those structures, with more accurate datasets and a cutoff of 600 eV, in r²SCAN+rVV10, rev-vdW-DF2, PBE0-D3(BJ) and r²SCAN. The last lacks long-range dispersion, and any of them may prefer another site or path than the first's. Spin is assumed to be absent. Energies have no zero-point or thermal term, unless they say so.", "cells": "The film is modelled by 6 periodic cells, with no surface, which were chosen from 12 for a low energy and a wide gap. First the learned potential PET-MAD-S 1.6 quenched them from the melt at a median of about 60 K/ps, with springs to keep hot anions from pairing. r²SCAN, in an earlier build of our DFT code, then aged each by keeping whichever of over 100 local disturbances lowered it, and r²SCAN+rVV10 relaxed it to zero stress. This case tried 5 of them, with their atoms relaxed again in VASP.", "check_against_measurements": "This case has no verdict of its own. r²SCAN+rVV10's medians, with zero-point energy, were compared with measurements by marks that were set beforehand. For He, Ne, H₂, O₂, Ar and N₂ in plain, melt-quenched amorphous SiO₂ they're 0.07 eV from silica glass's heats of solution on average, and five bind too strongly. That passes the mark of 0.1 eV, but is 64% of their mean size, so it shows little more than that they're small. SiO₂ of ordinary density that was built by bond switching does the same.", "known_errors": "These are in r²SCAN+rVV10, with percentages of the values' mean size. A case's cells scatter by 0.12 eV (33%) on average, as a standard deviation, so a median of five is itself rough. In cells of 22 films, nearly all of light elements, eight k-points, relaxing at the final settings, or single points in a second code (our DFT code) each moved the value by at most 0.006 eV (under 2%) on average, as did eight copies of the cell with one molecule, in the learned potential. A harder search from another seed found a site more than 0.05 eV lower in 1 of 30 cells, by 0.38 eV (57% of that one).", "film_alone": {"atoms_in_a_cell": {"Al": 48, "N": 16, "O": 48}, "density_g_per_cm3": 3.17, "median_gap_at_Γ_eV": {"r²SCAN+rVV10": 3.64, "rev-vdW-DF2": 3.13, "PBE0-D3(BJ)": 5.35, "r²SCAN": 3.71}}, "definitions": "A cell's energy of solution is that of moving one molecule or atom from the vacuum to the lowest site found in that cell, and is negative where it binds. The gas has to stay whole, with no new covalent bond, though it may bind to a metal's ion, and H₂O, NH₃, HF and H₂ to any cation. The potential relaxed it from dozens of starts in each cell, and r²SCAN+rVV10 from the lowest few of those. A real film also has rare sites that cells so small lack, which could hold the first of a gas more tightly. The gas's vibrations are harmonic, with the film held. One whose force constant is negative or under 0.05 eV/Å² is listed as soft, and is raised to that wherever it's used. The film's strain energy is that of its atoms as they stand, with the gas taken away, minus the relaxed film's. Two of the film's atoms count as bonded up to 0.33 Å beyond their covalent radii's sum, but not a metal to a metal, Si or Ge, nor two cations that only share an edge. A bond is listed as broken or made only if their distance also changes by more than 0.5 Å.", "cells_with_a_value": 5, "median_energy_of_solution_eV": {"r²SCAN+rVV10": 1.94, "rev-vdW-DF2": 2.07, "PBE0-D3(BJ)": 1.93, "r²SCAN": 2.25}, "methods_with_dispersion_agree": {"on_the_sign": true, "spread_eV": 0.14, "as_a_percent_of_r²SCAN+rVV10's": 7}, "r²SCAN+rVV10's_median_with_the_gas's_zero-point_energy_eV": 1.98, "by_cell": {"cell 1": {"energy_above_the_free_gas_eV": {"r²SCAN+rVV10": 1.94, "rev-vdW-DF2": 2.07, "PBE0-D3(BJ)": 1.93, "r²SCAN": 2.25}, "r²SCAN+rVV10": {"zero-point_energy_above_the_free_gas's_eV": 0.03, "gas's_wavenumbers_per_cm": [90, 160, 310], "nearest_contacts_Å": "Ar···O 2.50, Ar···Al 2.62, Ar···O 2.63, Ar···O 2.77, Ar···O 2.77, Ar···Al 2.78", "gas's_Bader_charge": -0.06, "from_its_centre_to_the_untouched_film's_nearest_atom_Å": 2.14, "film's_largest_move_Å": "O 0.51", "film's_strain_energy_eV": 0.65, "film's_bonds_changed": "none", "film's_atoms_within_4_Å_of_that_centre": "O -0.27 -1.34 2.09; Al 1.37 0.90 -2.04; O -0.39 1.21 -2.30; O 1.20 -1.05 -2.26; O 1.23 2.35 -0.82; Al -0.55 2.50 -1.07; O 0.20 1.34 2.55; O -1.68 -2.37 -0.32; Al 1.55 -1.72 1.85; Al -1.88 -1.85 1.38; O -2.56 -0.26 1.76; N 2.64 -0.12 1.73; Al -1.18 0.11 2.96; N -1.29 2.87 0.66; Al -1.78 0.25 -2.67; O 1.29 -2.99 0.65; O 3.02 0.39 -1.37; Al -0.24 -3.37 -0.19; O -3.08 0.62 -1.57; Al 0.02 3.00 1.94; Al 1.85 0.91 2.96; Al 3.66 0.59 0.29; Al 0.17 -2.24 -3.07; N -1.61 -1.58 -3.25"}}, "cell 2": {"energy_above_the_free_gas_eV": {"r²SCAN+rVV10": 1.54, "rev-vdW-DF2": 1.63, "PBE0-D3(BJ)": 1.48, "r²SCAN": 1.85}, "r²SCAN+rVV10": {"zero-point_energy_above_the_free_gas's_eV": 0.04, "gas's_wavenumbers_per_cm": [170, 190, 210], "nearest_contacts_Å": "Ar···O 2.74, Ar···O 2.76, Ar···O 2.79, Ar···Al 2.82, Ar···O 2.84, Ar···N 2.85", "gas's_Bader_charge": -0.05, "from_its_centre_to_the_untouched_film's_nearest_atom_Å": 1.54, "film's_largest_move_Å": "Al 1.35", "film's_strain_energy_eV": 0.71, "part_of_that_which_stays_once_the_film_is_relaxed_without_the_gas_eV": 0.47, "film's_bonds_changed": {"broken": {"Al–N": 1, "Al–O": 1}, "made": {"Al–O": 4, "Al–N": 1}}, "film's_atoms_within_4_Å_of_that_centre": "O -0.20 0.36 -2.70; O 2.70 -0.52 0.04; O -1.67 -1.70 1.44; Al -0.08 -2.71 0.77; O 1.08 -1.89 1.82; N 0.36 2.68 0.89; Al -1.80 0.70 -2.16; O -1.93 2.01 -0.94; Al -0.02 1.72 2.40; O -2.75 -0.43 -1.11; O 1.36 0.59 2.70; O -1.69 1.13 2.40; Al 2.49 -0.56 1.90; O 1.52 -1.77 -2.17; Al -2.51 -2.01 -0.16; Al -0.46 3.09 -0.83; N -1.05 -2.98 -0.81; Al 1.38 -0.21 -3.03; Al 1.98 2.90 0.11; Al 2.66 -2.23 -0.64; O 1.26 2.93 -1.52; Al -2.25 -0.54 2.68; O 1.44 -3.40 -0.16; Al 0.09 -2.93 -2.28; Al 3.73 0.59 -0.88"}}, "cell 3": {"energy_above_the_free_gas_eV": {"r²SCAN+rVV10": 2.26, "rev-vdW-DF2": 2.27, "PBE0-D3(BJ)": 2.22, "r²SCAN": 2.58}, "r²SCAN+rVV10": {"zero-point_energy_above_the_free_gas's_eV": 0.04, "gas's_wavenumbers_per_cm": [100, 230, 310], "nearest_contacts_Å": "Ar···Al 2.49, Ar···O 2.50, Ar···O 2.56, Ar···O 2.65, Ar···O 2.75, Ar···N 2.85", "gas's_Bader_charge": -0.07, "from_its_centre_to_the_untouched_film's_nearest_atom_Å": 2.14, "film's_largest_move_Å": "Al 0.57", "film's_strain_energy_eV": 0.65, "film's_bonds_changed": {"broken": {"Al–O": 1}, "made": {"Al–O": 1}}, "film's_atoms_within_4_Å_of_that_centre": "Al -0.27 -1.15 -2.19; O 1.49 -0.76 -1.85; O -0.81 0.75 2.31; O 1.27 -1.17 2.01; O -1.83 -0.14 -2.04; N -2.40 1.47 0.40; Al -2.35 0.04 1.64; Al 2.74 0.20 -0.94; Al -1.09 2.27 1.46; N 2.64 0.99 0.78; O -2.12 -1.69 1.20; Al -1.93 1.66 -1.57; O 0.47 2.92 0.91; Al 0.25 -0.35 3.17; N -0.87 -2.77 -1.44; O -0.53 2.78 -1.61; O 1.97 -2.79 0.01; Al 3.02 -0.70 1.63; Al -2.51 -2.43 -0.37; Al 2.01 2.47 1.67; Al 0.47 -3.59 -0.40; O -0.09 -3.41 1.30; Al 1.62 -2.96 1.81; O 2.82 1.33 -2.31; Al 1.78 -0.02 -3.47; Al -1.34 -2.82 2.39; Al 0.03 3.94 -0.46"}}, "cell 4": {"energy_above_the_free_gas_eV": {"r²SCAN+rVV10": 2.23, "rev-vdW-DF2": 2.38, "PBE0-D3(BJ)": 2.21, "r²SCAN": 2.54}, "r²SCAN+rVV10": {"zero-point_energy_above_the_free_gas's_eV": 0.04, "gas's_wavenumbers_per_cm": [160, 220, 290], "nearest_contacts_Å": "Ar···Al 2.39, Ar···O 2.50, Ar···O 2.61, Ar···O 2.66, Ar···O 2.71, Ar···O 2.76", "gas's_Bader_charge": -0.08, "from_its_centre_to_the_untouched_film's_nearest_atom_Å": 2.08, "film's_largest_move_Å": "O 0.46", "film's_strain_energy_eV": 0.62, "film's_bonds_changed": "none", "film's_atoms_within_4_Å_of_that_centre": "Al 0.01 2.35 0.44; O -0.98 -1.99 -1.17; O -1.70 1.98 0.06; O 1.97 -0.60 1.69; O -0.70 -1.78 1.92; O 1.99 1.88 0.37; O 1.62 -0.44 -2.26; O 0.19 2.49 -1.40; Al 0.42 -1.80 -2.27; Al 2.94 0.23 0.37; Al -0.89 -2.88 0.57; Al -2.43 -0.97 -1.68; N 0.10 1.86 2.52; Al -2.96 0.88 0.59; Al 1.45 0.67 2.81; Al 1.36 -2.32 1.95; O -2.24 0.62 -2.51; N -3.42 -0.71 -0.16; Al -1.05 2.09 -2.63; O 0.83 -3.40 0.53; O -2.81 0.65 2.28; Al 1.86 1.14 -3.01; N 3.59 -1.18 -0.66; Al -1.56 1.30 3.27; O 0.15 1.17 -3.74; O 1.66 -2.99 -1.95"}}, "cell 5": {"energy_above_the_free_gas_eV": {"r²SCAN+rVV10": 0.97, "rev-vdW-DF2": 1.15, "PBE0-D3(BJ)": 0.97, "r²SCAN": 1.26}, "r²SCAN+rVV10": {"zero-point_energy_above_the_free_gas's_eV": 0.03, "gas's_wavenumbers_per_cm": [100, 180, 240], "nearest_contacts_Å": "Ar···O 2.71, Ar···O 2.74, Ar···O 2.74, Ar···Al 2.76, Ar···O 2.78, Ar···O 2.88", "gas's_Bader_charge": -0.04, "from_its_centre_to_the_untouched_film's_nearest_atom_Å": 2.48, "film's_largest_move_Å": "O 0.26", "film's_strain_energy_eV": 0.26, "film's_bonds_changed": "none", "film's_atoms_within_4_Å_of_that_centre": "O 1.08 -2.47 -0.31; O -2.36 1.34 0.37; O -0.47 1.66 -2.13; Al -1.32 2.32 -0.70; O 2.41 0.02 -1.39; O -0.32 -1.74 2.27; O 1.41 1.43 2.09; Al 2.58 -1.48 -0.42; O -2.65 -1.46 0.40; Al 1.05 -2.46 1.50; Al -3.08 0.02 -0.57; O -0.21 3.11 0.37; Al -2.03 -1.33 2.01; N 2.59 -1.43 1.49; Al 1.07 3.00 1.57; Al 2.41 0.13 2.61; N -1.86 0.26 3.04; Al 0.99 2.27 -2.85; Al 3.26 1.57 -1.09; Al -0.37 -0.63 3.71; N -2.96 0.97 -2.21; O 2.09 2.83 -1.52; Al -2.78 1.66 2.09; N -1.96 -1.78 -2.83"}}}, "run_times": ["r²SCAN+rVV10 relaxation and vibrations of the free gas, in VASP (1 atoms): 98 s on 16 vCPUs (Intel Xeon).", "single points in r²SCAN+rVV10, then rev-vdW-DF2, then r²SCAN, then PBE0-D3(BJ), in VASP, 16 runs (1 to 113 atoms): 177 to 1,973 s each on 16 vCPUs (AMD EPYC, Intel Xeon).", "r²SCAN+rVV10 relaxation of the film alone, in VASP, 14 runs (112 atoms): 139 to 992 s each on 16 vCPUs (AMD EPYC, Intel Xeon).", "the search for sites and paths with the learned potential PET-MAD-S 1.6, 5 runs (113 atoms): 3,020 to 10,691 s each on 16 vCPUs (AMD EPYC, Intel Xeon).", "r²SCAN+rVV10 relaxation of the gas at a site, in VASP, 10 runs (113 atoms): 148 to 218 s each on 16 vCPUs (AMD EPYC, Intel Xeon).", "r²SCAN+rVV10 search for the saddle at a top, in VASP, 38 runs (113 atoms): 252 to 1,562 s each on 16 vCPUs (AMD EPYC, Intel Xeon).", "r²SCAN+rVV10 second search for a saddle, with the electrons converged to 1e-7 eV, in VASP, 2 runs (113 atoms): 591 to 867 s each on 16 vCPUs (AMD EPYC, Intel Xeon).", "r²SCAN+rVV10 relaxations from both sides of the highest top, in VASP, 5 runs (113 atoms): 1,111 to 2,675 s each on 16 vCPUs (AMD EPYC, Intel Xeon).", "single points in r²SCAN+rVV10, in VASP, 10 runs (112 atoms): 137 to 402 s each on 16 vCPUs (AMD EPYC, Intel Xeon).", "r²SCAN+rVV10 vibrations of the gas in the held film, in VASP, 10 runs (113 atoms): 285 to 479 s each on 16 vCPUs (AMD EPYC, Intel Xeon)."]}